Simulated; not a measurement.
{"series": "Wet etching by HF, with 3 further water molecules: Si–H, with SiH₃ or GeH₃ on the centre", "what_changes": "the number of GeH₃ groups on the centre", "about": "These values are gathered from the members' own records, and the series may have further members that aren't given here. A pair of members is compared in the methods that have both. The methods disagree on it if two put it in opposite orders, each by more than any stated margin, and it's otherwise too close to tell if one is within that margin. Signs are counted likewise. A percentage is null where the mean size is within the margin. Agreement between methods doesn't show that they're right.", "quantities": [{"quantity": "the free-energy barrier at 25 °C, in kJ/mol, as the largest rise from the separate reactants, their complex or an intermediate", "methods_and_checks": ["Each cluster is a free molecule, whose name gives the bond that breaks after a dash, or as atoms 1 and 2 of its SMILES, and one step's rate isn't a film's etch rate. The functionals' values are def2-TZVPD single points by PySCF 2.15.1, in SMD water unless another continuum is named, on B3LYP-D4's structures, which a learned potential proposed, and with B3LYP-D4's vibrations. Any CCSD(T) is Psi4 1.11's DLPNO, with MP2's correction to the basis limit and ωB97M-V's solvation. The separate reactants are the cluster alone, and the etchant with its waters, each at 1 mol/L but for water, which is pure. Every method's barrier is along the path whose top is the lowest found by ωB97M-V, though it may start from a minimum beside that path, and every method's highest free energy is on that same path, which needn't be the lowest by the other methods. These calculations missed their check against measurements. ωB97M-V's barriers are 13 kJ/mol (17%) off on average for molecules in water, and order 49 of 53 clearly different pairs rightly, but its differences are about as far off as the measured ones are large. Against films' etch rates it's 27 kJ/mol (30%) off for Si, Ge and their compounds, and 44 (54%) too low for metals' oxides. It orders only 24 of 35 clear pairs of films rightly, and wrongly makes nitride faster than silica in dilute HF, and Ge slower than Si in H₂O₂."], "members": [{"member": "Si(SiH₃)₃–H", "note": "Direct.", "ωB97M-V": 106.3, "PBE0-D3(BJ)": 106.4, "r²SCAN-D4": 97.0, "LC-ωPBE-D3(BJ)": 109.7, "CCSD(T)": 124.8, "ωB97M-V in C-PCM": 117.1}, {"member": "Si(GeH₃)(SiH₃)₂–H", "note": "Associative.", "ωB97M-V": 90.0, "PBE0-D3(BJ)": 84.1, "r²SCAN-D4": 78.4, "LC-ωPBE-D3(BJ)": 92.4, "ωB97M-V in C-PCM": 103.1}, {"member": "Si(GeH₃)₂(SiH₃)–H", "note": "Associative.", "ωB97M-V": 89.5, "PBE0-D3(BJ)": 83.9, "r²SCAN-D4": 80.8, "LC-ωPBE-D3(BJ)": 92.2, "ωB97M-V in C-PCM": 101.6}, {"member": "Si(GeH₃)₃–H", "note": "Associative.", "ωB97M-V": 87.1, "PBE0-D3(BJ)": 84.9, "r²SCAN-D4": 81.5, "LC-ωPBE-D3(BJ)": 92.5, "ωB97M-V in C-PCM": 104.1}], "agreement": {"margin": 4.0, "all methods": {"on_each_member's_sign": {"agree": 4, "disagree": 0}, "on_each_pair's_order": {"agree": 3, "disagree": 0, "too_close_to_tell": 3}}, "PBE0-D3(BJ) against ωB97M-V": {"on_each_member's_sign": {"agree": 4, "disagree": 0}, "on_each_pair's_order": {"agree": 3, "disagree": 0, "too_close_to_tell": 3}, "mean_difference": -3.4, "mean_absolute_difference_as_percent_of_the_mean_size": 3.7, "mean_absolute_difference_in_changes_between_members_as_percent_of_their_mean_size": 36.8}, "r²SCAN-D4 against ωB97M-V": {"on_each_member's_sign": {"agree": 4, "disagree": 0}, "on_each_pair's_order": {"agree": 3, "disagree": 0, "too_close_to_tell": 3}, "mean_difference": -8.8, "mean_absolute_difference_as_percent_of_the_mean_size": 9.4, "mean_absolute_difference_in_changes_between_members_as_percent_of_their_mean_size": 32.0}, "LC-ωPBE-D3(BJ) against ωB97M-V": {"on_each_member's_sign": {"agree": 4, "disagree": 0}, "on_each_pair's_order": {"agree": 3, "disagree": 0, "too_close_to_tell": 3}, "mean_difference": 3.48, "mean_absolute_difference_as_percent_of_the_mean_size": 3.7, "mean_absolute_difference_in_changes_between_members_as_percent_of_their_mean_size": 16.7}, "ωB97M-V in C-PCM against ωB97M-V": {"on_each_member's_sign": {"agree": 4, "disagree": 0}, "on_each_pair's_order": {"agree": 3, "disagree": 0, "too_close_to_tell": 3}, "mean_difference": 13.2, "mean_absolute_difference_as_percent_of_the_mean_size": 14.2, "mean_absolute_difference_in_changes_between_members_as_percent_of_their_mean_size": 33.7}}}, {"quantity": "the path's highest free energy above the separate reactants at 25 °C, in kJ/mol", "methods_and_checks": ["Each cluster is a free molecule, whose name gives the bond that breaks after a dash, or as atoms 1 and 2 of its SMILES, and one step's rate isn't a film's etch rate. The functionals' values are def2-TZVPD single points by PySCF 2.15.1, in SMD water unless another continuum is named, on B3LYP-D4's structures, which a learned potential proposed, and with B3LYP-D4's vibrations. Any CCSD(T) is Psi4 1.11's DLPNO, with MP2's correction to the basis limit and ωB97M-V's solvation. The separate reactants are the cluster alone, and the etchant with its waters, each at 1 mol/L but for water, which is pure. Every method's barrier is along the path whose top is the lowest found by ωB97M-V, though it may start from a minimum beside that path, and every method's highest free energy is on that same path, which needn't be the lowest by the other methods. These calculations missed their check against measurements. ωB97M-V's barriers are 13 kJ/mol (17%) off on average for molecules in water, and order 49 of 53 clearly different pairs rightly, but its differences are about as far off as the measured ones are large. Against films' etch rates it's 27 kJ/mol (30%) off for Si, Ge and their compounds, and 44 (54%) too low for metals' oxides. It orders only 24 of 35 clear pairs of films rightly, and wrongly makes nitride faster than silica in dilute HF, and Ge slower than Si in H₂O₂."], "members": [{"member": "Si(SiH₃)₃–H", "ωB97M-V": 106.3, "PBE0-D3(BJ)": 106.4, "r²SCAN-D4": 97.0, "LC-ωPBE-D3(BJ)": 109.7, "CCSD(T)": 124.8, "ωB97M-V in C-PCM": 117.1}, {"member": "Si(GeH₃)(SiH₃)₂–H", "ωB97M-V": 90.0, "PBE0-D3(BJ)": 84.1, "r²SCAN-D4": 78.4, "LC-ωPBE-D3(BJ)": 92.4, "ωB97M-V in C-PCM": 103.1}, {"member": "Si(GeH₃)₂(SiH₃)–H", "ωB97M-V": 89.5, "PBE0-D3(BJ)": 83.9, "r²SCAN-D4": 80.8, "LC-ωPBE-D3(BJ)": 92.2, "ωB97M-V in C-PCM": 101.6}, {"member": "Si(GeH₃)₃–H", "ωB97M-V": 87.1, "PBE0-D3(BJ)": 84.9, "r²SCAN-D4": 81.5, "LC-ωPBE-D3(BJ)": 92.5, "ωB97M-V in C-PCM": 104.1}], "agreement": {"margin": 4.0, "all methods": {"on_each_member's_sign": {"agree": 4, "disagree": 0}, "on_each_pair's_order": {"agree": 3, "disagree": 0, "too_close_to_tell": 3}}, "PBE0-D3(BJ) against ωB97M-V": {"on_each_member's_sign": {"agree": 4, "disagree": 0}, "on_each_pair's_order": {"agree": 3, "disagree": 0, "too_close_to_tell": 3}, "mean_difference": -3.4, "mean_absolute_difference_as_percent_of_the_mean_size": 3.7, "mean_absolute_difference_in_changes_between_members_as_percent_of_their_mean_size": 36.8}, "r²SCAN-D4 against ωB97M-V": {"on_each_member's_sign": {"agree": 4, "disagree": 0}, "on_each_pair's_order": {"agree": 3, "disagree": 0, "too_close_to_tell": 3}, "mean_difference": -8.8, "mean_absolute_difference_as_percent_of_the_mean_size": 9.4, "mean_absolute_difference_in_changes_between_members_as_percent_of_their_mean_size": 32.0}, "LC-ωPBE-D3(BJ) against ωB97M-V": {"on_each_member's_sign": {"agree": 4, "disagree": 0}, "on_each_pair's_order": {"agree": 3, "disagree": 0, "too_close_to_tell": 3}, "mean_difference": 3.48, "mean_absolute_difference_as_percent_of_the_mean_size": 3.7, "mean_absolute_difference_in_changes_between_members_as_percent_of_their_mean_size": 16.7}, "ωB97M-V in C-PCM against ωB97M-V": {"on_each_member's_sign": {"agree": 4, "disagree": 0}, "on_each_pair's_order": {"agree": 3, "disagree": 0, "too_close_to_tell": 3}, "mean_difference": 13.2, "mean_absolute_difference_as_percent_of_the_mean_size": 14.2, "mean_absolute_difference_in_changes_between_members_as_percent_of_their_mean_size": 33.7}}}, {"quantity": "the free energy of the whole reaction with the neutral reagent, between separate molecules with no explicit water at 25 °C, in kJ/mol", "methods_and_checks": ["Each cluster is a free molecule, whose name gives the bond that breaks after a dash, or as atoms 1 and 2 of its SMILES, and one step's rate isn't a film's etch rate. The functionals' values are def2-TZVPD single points by PySCF 2.15.1, in SMD water unless another continuum is named, on B3LYP-D4's structures, which a learned potential proposed, and with B3LYP-D4's vibrations. Any CCSD(T) is Psi4 1.11's DLPNO, with MP2's correction to the basis limit and ωB97M-V's solvation. The separate reactants are the cluster alone, and the etchant with its waters, each at 1 mol/L but for water, which is pure.", "Against eight measured equilibria, ωB97M-V's net reactions are 28 kJ/mol (109%) too favourable for the four in which HF replaces a borate's OH, and 6 (47%) off on average for the rest.", "Against the NBS tables (Wagman et al., J. Phys. Chem. Ref. Data 11, Suppl. 2, 1982), ωB97M-V in SMD hydrates a lone HF 14 kJ/mol (43%) too weakly, and a water 4 kJ/mol (16%) too strongly, which by itself makes the side with HF too high."], "members": [{"member": "Si(SiH₃)₃–H", "ωB97M-V": -65.8, "PBE0-D3(BJ)": -56.1, "r²SCAN-D4": -70.6, "LC-ωPBE-D3(BJ)": -60.0, "CCSD(T)": -62.2, "ωB97M-V in C-PCM": -70.2}, {"member": "Si(GeH₃)(SiH₃)₂–H", "ωB97M-V": -67.3, "PBE0-D3(BJ)": -57.5, "r²SCAN-D4": -72.3, "LC-ωPBE-D3(BJ)": -61.5, "CCSD(T)": -64.0, "ωB97M-V in C-PCM": -71.0}, {"member": "Si(GeH₃)₂(SiH₃)–H", "ωB97M-V": -69.4, "PBE0-D3(BJ)": -59.4, "r²SCAN-D4": -74.4, "LC-ωPBE-D3(BJ)": -63.5, "CCSD(T)": -66.3, "ωB97M-V in C-PCM": -72.4}, {"member": "Si(GeH₃)₃–H", "ωB97M-V": -71.2, "PBE0-D3(BJ)": -61.1, "r²SCAN-D4": -76.3, "LC-ωPBE-D3(BJ)": -65.2, "CCSD(T)": -68.4, "ωB97M-V in C-PCM": -73.5}], "agreement": {"margin": 4.0, "all methods": {"on_each_member's_sign": {"agree": 4, "disagree": 0}, "on_each_pair's_order": {"agree": 0, "disagree": 0, "too_close_to_tell": 6}}, "PBE0-D3(BJ) against ωB97M-V": {"on_each_member's_sign": {"agree": 4, "disagree": 0}, "on_each_pair's_order": {"agree": 1, "disagree": 0, "too_close_to_tell": 5}, "mean_difference": 9.9, "mean_absolute_difference_as_percent_of_the_mean_size": 14.5, "mean_absolute_difference_in_changes_between_members_as_percent_of_their_mean_size": null}, "r²SCAN-D4 against ωB97M-V": {"on_each_member's_sign": {"agree": 4, "disagree": 0}, "on_each_pair's_order": {"agree": 1, "disagree": 0, "too_close_to_tell": 5}, "mean_difference": -4.97, "mean_absolute_difference_as_percent_of_the_mean_size": 7.3, "mean_absolute_difference_in_changes_between_members_as_percent_of_their_mean_size": null}, "LC-ωPBE-D3(BJ) against ωB97M-V": {"on_each_member's_sign": {"agree": 4, "disagree": 0}, "on_each_pair's_order": {"agree": 1, "disagree": 0, "too_close_to_tell": 5}, "mean_difference": 5.88, "mean_absolute_difference_as_percent_of_the_mean_size": 8.6, "mean_absolute_difference_in_changes_between_members_as_percent_of_their_mean_size": null}, "CCSD(T) against ωB97M-V": {"on_each_member's_sign": {"agree": 4, "disagree": 0}, "on_each_pair's_order": {"agree": 1, "disagree": 0, "too_close_to_tell": 5}, "mean_difference": 3.2, "mean_absolute_difference_as_percent_of_the_mean_size": 4.7, "mean_absolute_difference_in_changes_between_members_as_percent_of_their_mean_size": null}, "ωB97M-V in C-PCM against ωB97M-V": {"on_each_member's_sign": {"agree": 4, "disagree": 0}, "on_each_pair's_order": {"agree": 0, "disagree": 0, "too_close_to_tell": 6}, "mean_difference": -3.35, "mean_absolute_difference_as_percent_of_the_mean_size": 4.9, "mean_absolute_difference_in_changes_between_members_as_percent_of_their_mean_size": null}}}]}